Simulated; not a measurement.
{"formula": "Cr5Se8", "space_group": "C2/m", "property": "surface energy and work function", "of": {"face": "(1 1 -1)", "termination": "Se, with Se at 0.09 Å, Cr at 0.22 Å, Cr at 0.39 Å and 2 Se at 0.52 Å beneath it as cut"}, "method": {"name": "r²SCAN on a slab", "program": "dft", "known_error": "In our r²SCAN tests on four faces of Fe and Ni, work functions were 0.25 to 1.0 eV too low, and Fe's mean surface energy matched measurement; other magnets' are untested."}, "notes": ["The slab was started in the crystal's magnetic order, and no other was tried at the face.", "The surface stress is rough: in our test on one face of a metal, it went from 0.8 to 1.9 N/m with the mesh and the thickness.", "The moments are sizes, for each element's outermost atoms, however deep those lie. Each is within a sphere whose radius is about 0.4 of its atom's shortest bond, so a change in that bond at the face changes the value by that alone.", "The cut breaks 8.3 Cr–Se (2.51 to 2.59 Å) bonds per nm², for the two new faces together.", "The slab is bare and stoichiometric. A learned potential (PET-OMat) chose its cut and starting positions, from which r²SCAN relaxed it. A reconstruction may have been missed, and no other thickness was tried.", "The remaining notes are on the crystal's structure and ground state.", "Without a U, r²SCAN can turn an insulating sulfide or selenide with moments into a metal, as r²SCAN did GaV₄S₈ in our tests, though most such metals had no gap in HSE06 either.", "r²SCAN can give a metal moments that are too large, or that the real one lacks, and can choose the wrong order.", "r²SCAN's large moments on Cr made several metals' volumes over 5% too large in our tests."], "structure": {"cell": {"a": 11.695, "b": 7.244, "c": 8.51, "beta": 132.38}, "sites": [["Cr", "2a", 0, 0, 0], ["Cr", "4h", 0, 0.2702, 0.5], ["Cr", "4i", 0.2693, 0, 0.0095], ["Se", "4i", 0.0225, 0, 0.3226], ["Se", "4i", 0.4549, 0, 0.6672], ["Se", "8j", 0.2127, 0.241, 0.1694]], "relaxed_in": "r²SCAN", "starting_structure": "a calculated one from the Materials Project", "slab": {"atoms": 26, "thickness_A": 11.0, "surface_cell": {"a": 6.88, "b": 7.26, "gamma": 104.5}}}, "values": {"surface_energy_J_per_m2": 0.45, "work_function_eV": 5.44, "tensile_surface_stress_averaged_over_directions_N_per_m": 0.7, "outer_atoms_move_out_from_slab_middle_A": {"Se": 0.05}, "moment_within_spheres_of_topmost_atoms_μB": {"Cr": 2.83}, "their_moment_within_spheres_in_the_crystal_μB": {"Cr": 2.86}}, "ground_state": {"method": "r²SCAN", "program": "dft", "energy_above_hull_meV_per_atom": 4, "magnetic_order": "ferromagnetic"}, "run_times": {"this_property": ["The learned potential PET-OMat, first guess at the structure, which DFT may not use (13 atoms): 8 s on 4 vCPUs (Intel Xeon).", "The learned potential PET-OMat, screening and relaxations of candidate slabs, 3 runs (at most 96 atoms): from 74 s (1 face) to 3.2 min (14 faces) on 16 vCPUs, summing to 6.0 min.", "r²SCAN relaxation in a fixed cell, 4 runs (spin-polarised, cell with vacuum): from 76 s (26 atoms, 30 k-points, 5 steps) to 2.6 min (52 atoms, 15 k-points, 4 steps) on 16 vCPUs, summing to 7.2 min.", "r²SCAN single point, 8 runs (spin-polarised): from 51 s (13 atoms, 768 k-points) to 4.2 min (26 atoms, 480 k-points) on 16 vCPUs (AMD EPYC), summing to 17 min.", "Together these used 8.0 vCPU-hours.", "These runs were for 4 cuts of its faces together."]}}